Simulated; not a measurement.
{"formula": "Cu2SnS3", "space_group": "Cc", "property": "point defect", "of": {"defect": "Al on Sn's site"}, "method": {"name": "r²SCAN supercell at one k-point, searched from several starting structures in PBEsol, corrected for its size, and set against HSE06's band edges", "program": "VASP 6.6.1, with our DFT code for the band edges and the permittivity, and pydefect 0.10.1 for the correction", "known_error": "Twenty-four acceptors' levels were 0.26 eV from measured ones on average, and mostly too deep; formation energies were 0.5 eV off for Schottky and Frenkel pairs, nearly all in halides, and a like calculation of neutral oxygen vacancies was 0.8 eV off; those tests had no host whose gap r²SCAN closes."}, "notes": ["The values leave out spin–orbit coupling.", "The remaining notes are on the crystal's structure and ground state.", "r²SCAN puts Cu's and Ag's filled d levels too high, so such a compound's gap is typically 0.6 to 1.1 eV too narrow, and can close."], "caution": "Some of these results are doubtful; see the notes after them.", "values": {"host_band_gap_eV": 0.57, "stable_charges": [0, -1], "further_charges_may_be_stable": true, "transition_levels": [{"charges": "0/-1", "above_valence_band_eV": null, "below_conduction_band_eV": null}], "formation_energy_with_fermi_level_at_valence_band_top_eV": {"0": null, "-1": 0.65}, "formation_energy_with_fermi_level_in_mid_gap_eV": 0.36, "growth_for_these_energies": {"favours_the_defect": "most", "chemical_potentials_from_elements_at_0_K_eV": {"Al": -2.21, "Sn": -0.14}, "in_equilibrium_with": ["the phases into which the crystal would decompose, in its place", "solid Cu₃SnS₄ from Alexandria", "solid CuAlS₂ from the Materials Project"]}}, "structure": {"cell": {"a": 6.642, "b": 11.502, "c": 6.665, "beta": 109.64}, "sites": [["Cu", "4a", 0, 0.0819, 0], ["Cu", "4a", 0.0098, 0.2477, 0.4995], ["Sn", "4a", 0.0211, 0.4072, 0.0168], ["S", "4a", 0.371, 0.0904, 0.1171], ["S", "4a", 0.3756, 0.2606, 0.6352], ["S", "4a", 0.4062, 0.4155, 0.1353]], "relaxed_in": "r²SCAN", "starting_structure": "a measured one from the Crystallography Open Database"}, "ground_state": {"method": "r²SCAN", "program": "our DFT code", "energy_above_hull_meV_per_atom": 19, "magnetic_order": "none"}, "notes_on_the_results": {"notes": ["Charges from +1 to −1 were calculated, in a supercell of 48 atoms whose images lie 10.2 Å apart. There, at one mean-value k-point, away from Γ, VASP relaxed six defect structures with PBEsol, and then, with r²SCAN, the best at each charge that the defect held. A relaxation stops, often at its first step in the second functional, once it is predicted to gain under 4 meV more in the first or 8 meV in the second, and that gain is counted. One that runs out of steps may have up to 50 meV left. The size correction (after Kumagai and Oba) uses a static permittivity of 13.9 to 14.7 by axis, from our DFT code's perturbation theory with r²SCAN. That functional gives this crystal next to no gap, so the permittivity is a rough one, from a coarse k-mesh that avoids the points of high symmetry.", "Aligned by the mean electrostatic potential, HSE06's valence-band top lies 0.61 eV below r²SCAN's, and its conduction-band bottom 0.06 eV below r²SCAN's, whose gap is 0.02 eV with the supercell's settings. Since its bands meet or nearly do, r²SCAN's edges needn't be the same states as HSE06's, so whatever rests on them is rough. Unless it is said below, a deep level stays put while those edges move, so its depth changes by that edge's shift.", "The level (0/−1) isn't settled: at a charge of 0, no state was found that holds its hole, but with a calculated band mass of 2.7 free-electron masses that would be bound too tightly for a hydrogen-like model. It isn't known whether the defect can turn positive.", "At a charge of −1, it has 4 S at 2.23 to 2.34 Å, where Sn had 4 S at 2.41 to 2.52 Å.", "These energies put the crystal 19 meV per atom above its competing phases of other formulas, which is within the functional's error, so it is taken as level with them, which narrows the chemical potentials' range or fixes them.", "These further numbers aren't settled. With a calculated band mass of 2.7 free-electron masses, a hydrogen-like model would bind the hole at a charge of 0 by roughly 0.18 eV, though it doesn't hold for so tight an orbit.", "These numbers aren't settled, and are only for information. With the Fermi level at the valence-band top, the formation energy came out at 0.48 eV or less at a charge of 0. A bound isn't a run's energy, but that of the next charge with a weakly bound carrier added.", "With so narrow a gap in r²SCAN the bands are far from parabolic, so the band mass is rough, and so is a shallow level's depth. Only the nearest neighbours are listed, so longer bonds may be left out."]}, "run_times": {"this_property": ["Our DFT code, r²SCAN single point, 2 runs (12 atoms): 12 s (36 k-points) and 23 s (180 k-points) on 4 vCPUs (AMD EPYC).", "Our DFT code, HSE06 single point with band energies, 2 runs (12 atoms, 4×4×4 k-mesh): 2.0 min (bands at 4 k-points) and 2.3 min (bands at 5 k-points) on 16 vCPUs (AMD EPYC).", "Our DFT code, HSE06 single point (12 atoms, 4×4×4 k-mesh): 76 s on 16 vCPUs (AMD EPYC).", "Our DFT code, r²SCAN single point with band energies (12 atoms, 84 k-points, bands at 4 k-points): 12 s on 4 vCPUs (AMD EPYC).", "Our DFT code, r²SCAN DFPT permittivity and Born charges with their ground state (12 atoms, 36 k-points): 3.0 min on 16 vCPUs (AMD EPYC).", "Our DFT code, r²SCAN DFPT Γ-point phonons with their ground state (12 atoms, 36 k-points): 22 min on 16 vCPUs (AMD EPYC).", "pydefect, finite-size charge corrections, 5 runs: 2 to 3 s each on 4 vCPUs (AMD EPYC), summing to 11 s.", "Its runs, timed or not, include those on the perfect crystal, and any on an element, but not those behind its hull of competing phases."]}}